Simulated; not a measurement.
{"formula": "Ni6CuZn", "space_group": "P-6m2", "property": "magnetic moments under pressure", "method": {"name": "r²SCAN, from cells of slightly less and more volume with the shape and atoms relaxed, at 0 K", "program": "dft", "known_error": "In our tests of r²SCAN on three strongly magnetic metals, the net moment's fall with pressure was within 12% of the measured one in two of them, but three times too small in YFe₂, and in 29 crystals whose d ln m/d ln V was 1 or more, another meta-GGA found no magnetic order in half, and typically differed by a factor of two in the rest."}, "notes": ["The remaining notes are on the crystal's structure and ground state.", "r²SCAN can give a metal moments that are too large, or that the real one lacks, and can choose the wrong order."], "values": {"log_moment_slope_with_log_volume": 0.98, "hydrostatic_bulk_modulus_GPa": 197}, "structure": {"cell": {"a": 4.968, "c": 4.069}, "sites": [["Ni", "3j", 0.5029, 0.4971, 0], ["Ni", "3k", 0.8325, 0.1675, 0.5], ["Cu", "1a", 0, 0, 0], ["Zn", "1d", "1/3", "2/3", 0.5]], "relaxed_in": "r²SCAN", "starting_structure": "a calculated one from the Alexandria database"}, "ground_state": {"method": "r²SCAN", "program": "dft", "energy_above_hull_meV_per_atom": 49, "magnetic_order": "ferromagnetic"}, "notes_on_the_results": {"notes": ["With 2% less and more volume (steps of 0.02 in ln V), and the shape and atoms relaxed, in the same magnetic order, the pressure changes by +4.14 and −3.75 GPa, which is a bulk modulus of 197 GPa. Each 1% of volume changes a by 0.33% and c by 0.33%.", "The integral of the spin density's size, which is 0.51 μB per atom, changes by −1.96% when squeezed and by +1.96% when stretched, so d ln m/d ln V is 0.98. The net moment changes by −0.051 and +0.051 μB per formula unit."]}, "run_times": {"this_property": ["r²SCAN relaxation in a fixed cell, 5 runs (8 atoms, 1,200 k-points, spin-polarised): from 19 s (1 step) to 32 s (3 steps) on 16 vCPUs (AMD EPYC), summing to 2.3 min."]}}